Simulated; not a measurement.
{"formula": "Hf4ZnAl", "space_group": "C2/m", "property": "orbital make-up of the electronic states", "method": {"name": "r²SCAN, with Löwdin's projections of the states", "program": "our DFT code", "known_error": "In our tests on 61 crystals, our DFT code and VASP agreed within 0.05 eV on a centre and 1 point on a share nine times in ten, but another choice of orbitals often changes a share by 10 to 60% of itself, and typically moves a centre by 0.1 eV, or by 0.3 for an early metal's d and 0.7 for a metal's p."}, "notes": ["Our DFT code projects the states on free atoms' orbitals, made orthogonal by Löwdin's method, and our own script averages over energy, so counts and shares are approximate.", "A shell's centre is the mean energy of the middle 80% of its filled states, over all its element's atoms, and its marks are the means around their 10% and 90% points. Its count includes its share of the bonds, so a formally empty shell has one too.", "In our tests against measurement (in arXiv:1505.05245 and arXiv:2007.11150), r²SCAN put the d states of Zn and Cd 1.6 to 3.2 eV too high.", "Energies are from the Fermi level, and states are counted down to −17 eV. A shell may have gaps between its marks, so its centre is a mean and needn't be a level. Weight in a distant band can pull a mark far out, and the centre too.", "Densities of states are of both spins, and are converged to about 5%, except beside narrow peaks and in dips. Those at the Fermi level are averaged over about 0.1 eV, so beside a steep edge they take in its tail.", "The rest of the states lies in shells that aren't named, such as most elements' outer s, or in no orbital, as between the atoms. Most metals' empty p shells aren't projected on, so their neighbours' counts and shares take in part of that weight.", "These states are calculated without spin–orbit coupling, which would split Hf 5d."], "values": {"filled_shells": {"Hf 5d": {"electrons_per_atom": 3.1, "centre_eV": -1.8, "lower_mark_eV": -4.4, "upper_mark_eV": -0.5}, "Zn 3d": {"electrons_per_atom": 9.9, "centre_eV": -7.43, "lower_mark_eV": -7.5, "upper_mark_eV": -7.3}, "Al 3p": {"electrons_per_atom": 2.6, "centre_eV": -2.61, "lower_mark_eV": -5.9, "upper_mark_eV": -0.5}}, "states_at_the_fermi_level_per_eV_per_atom": 0.56, "mean_states_per_eV_per_atom_in_ranges_from_the_fermi_level": {"−1.5 to 0 eV": 0.85, "−0.3 to 0 eV": 0.6, "0 to 0.3 eV": 0.47, "0 to 1.5 eV": 0.78}, "shares_at_the_fermi_level_percent": {"Hf 5d": 74, "Al 3p": 8, "the rest": 18}, "states_at_the_fermi_level_per_eV_per_atom_of_its_element": {"Hf 5d": 0.62, "Zn 3d": 0.012, "Al 3p": 0.26}}, "structure": {"cell": {"a": 11.437, "b": 3.292, "c": 6.616, "beta": 106.78}, "sites": [["Hf", "4i", 0.3381, 0, 0.6752], ["Hf", "4i", 0.3423, 0, 0.1644], ["Zn", "2a", 0, 0, 0], ["Al", "2c", 0, 0, 0.5]], "relaxed_in": "r²SCAN", "starting_structure": "a calculated one from the Alexandria database"}, "ground_state": {"method": "r²SCAN", "program": "our DFT code", "energy_above_hull_meV_per_atom": 31, "magnetic_order": "none"}, "notes_on_the_results": {"notes": ["Within 1.5 eV of the Fermi level the density of states, per eV and atom and averaged over about 0.1 eV, is highest (1.86) at the upper end of that range. Within 1.5 eV of the Fermi level it is lowest (0.40) at +0.60 eV."]}, "run_times": {"this_property": ["Our DFT code, r²SCAN single point with density of states (6 atoms, 726 k-points, 4,851-point k-mesh for the density of states): 66 s on 16 vCPUs (AMD EPYC)."]}}